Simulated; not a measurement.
{"property": "energy of a planar fault", "host": "Ag", "host_structure": "fcc", "fault": "coherent twin boundary on (1 1 1)", "series": ["The coherent twin boundary on (1 1 1) in fcc crystals", "Planar faults in fcc Ag"], "definition": "The energy is the excess over the perfect crystal, for each unit of the fault's area.", "method": "r²SCAN, with plane waves and PAW, in a periodic cell of 14 atoms with no vacuum, and two boundaries in its 33 Å. The stacking defines the structure, so none was searched for. The atoms and the cell relaxed along the normal, keeping the threefold symmetry. The plane waves faded out smoothly about a cutoff of 420 eV, with Gaussian smearing of 0.2 eV, and energies are taken to zero width. It was relaxed on 21×21×2 k-points, and its energy is on 38×38×4. The DFT code's search for lower electronic states ran on each final structure, and included magnetic ones. PBEsol, RPBE and LDA repeated it as single points on r²SCAN's structures, at 330, 330 and 330 eV. The structures were scaled by 0.988 for PBEsol, 1.026 for RPBE and 0.975 for LDA, which brings the pure host to that functional's own volume. There is no spin–orbit coupling, and no vibration or temperature. Neighbours are listed out to 3.54 Å, or to 1.22 times the nearest one's distance if that is more.", "known_errors": "Against measured intrinsic faults in eight fcc metals, three of them from compilations, the median error was 7% (11 mJ/m²) in r²SCAN, 9% in PBEsol and 21% in RPBE. Other stackings weren't checked, nor any hcp metal but Co. Cells half as long again moved 14 faults' energies by 1.2 mJ/m² (0.5%) on average, and at most by 9 (2.5%). A metal's expansion is an estimate, corrected by the finer mesh's stress and a guessed stiffness, and can differ by 0.05 Å from its relaxed structure's.", "fault_energy_mJ_per_m2": {"r2SCAN": 9.2, "PBEsol": 12.5, "RPBE": 6.3, "LDA": 14.4}, "agreement": "The methods agree on the sign. They span 8.1, or 76% of their mean size.", "at_the_fault_r2SCAN": {"energy_for_each_cell_of_the_plane_meV": 4.2, "area_of_that_cell_ang2": 7.3, "on_the_coarser_mesh_mJ_per_m2": 10.0, "expansion_along_the_normal_ang": 0.01, "before_relaxing_mJ_per_m2": 9.4, "layers_by_cubic_or_hexagonal_stacking": "ccchcccccchccc", "nearest_inequivalent_atoms": [{"element": "Ag", "height_ang": -4.75, "stacking": "cubic", "neighbours_ang": "12 Ag at 2.903", "bader_charge_e": 0.0}, {"element": "Ag", "height_ang": -2.37, "stacking": "cubic", "neighbours_ang": "12 Ag at 2.904", "bader_charge_e": 0.0}, {"element": "Ag", "height_ang": 0.0, "stacking": "hexagonal", "neighbours_ang": "12 Ag at 2.905", "bader_charge_e": 0.0}]}, "perfect_crystal_r2SCAN": {"space_group": "Fm-3m (225)", "unstrained_cell_to_which_the_indices_refer": {"a_ang": 4.105, "b_ang": 4.105, "c_ang": 4.105, "alpha": 90.0, "beta": 90.0, "gamma": 90.0}, "bulk_modulus_at_fixed_shape_and_sites_GPa": 103, "atoms": [{"element": "Ag", "neighbours_ang": "12 Ag at 2.903", "bader_charge_e": 0.0}]}, "structure_r2SCAN": {"space_group": "P6_3/mmc (194)", "cell_ang": [[2.903, 0.0, 0.0], [1.451, 2.514, 0.0], [0.0, 0.0, 33.204]], "atoms_ang": ["Ag 0.000 0.000 -0.012", "Ag 2.903 1.676 2.359", "Ag 1.451 0.838 4.729", "Ag 0.000 0.000 7.104", "Ag 1.451 0.838 9.479", "Ag 2.903 1.676 11.849", "Ag 0.000 0.000 14.220", "Ag 1.451 0.838 16.590", "Ag 2.903 1.676 18.961", "Ag 0.000 0.000 21.332", "Ag 1.451 0.838 23.706", "Ag 0.000 0.000 26.081", "Ag 2.903 1.676 28.452", "Ag 1.451 0.838 30.822"]}, "run_times": ["r²SCAN relaxation of the perfect crystal, in the DFT code (1 atoms): 11 s on 8 vCPUs (AMD EPYC).", "r²SCAN relaxation of a fault, with single points of it and of the perfect crystal, in the DFT code (14 atoms): 282 s on 16 vCPUs (AMD EPYC).", "PBEsol search for the perfect crystal's volume, in the DFT code (1 atoms): 5 s on 8 vCPUs (AMD EPYC).", "PBEsol single points on r²SCAN's structures, in the DFT code (14 atoms): 172 s on 16 vCPUs (AMD EPYC).", "RPBE search for the perfect crystal's volume, in the DFT code (1 atoms): 6 s on 8 vCPUs (AMD EPYC).", "RPBE single points on r²SCAN's structures, in the DFT code (14 atoms): 243 s on 16 vCPUs (Intel Xeon).", "LDA search for the perfect crystal's volume, in the DFT code (1 atoms): 4 s on 8 vCPUs (AMD EPYC).", "LDA single points on r²SCAN's structures, in the DFT code (14 atoms): 236 s on 16 vCPUs (Intel Xeon)."]}